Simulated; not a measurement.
{"formula": "NaGe3P3", "space_group": "Pmc2_1", "property": "an insulator's gap by GW with its levels iterated, and r²SCAN's screening held", "method": {"name": "evGW₀, starting from the crystal as relaxed in r²SCAN", "program": "VASP 6.6.1; our DFT code", "as_run": ["evGW₀, by VASP on top of our DFT code's G₀W₀, on the structure that r²SCAN relaxed in our DFT code, without spin–orbit coupling or phonons. The levels in G are iterated, while the orbitals and the screening stay r²SCAN's."], "by_quantity": ["band gap, least direct gap: evGW₀"], "in_general": "The quasiparticle levels are put back into the Green's function until they reproduce themselves, while the orbitals and the screening stay r²SCAN's. That suits s and p semiconductors, and fails where r²SCAN's bands are poor. Spin–orbit coupling and phonons are left out. On nine simple solids it missed measured gaps, with phonons' effect removed, by 0.1 eV on average and 0.4 at worst. Our DFT code calculates the first step and VASP the further cycles. Our own scripts extrapolate the first step in plane waves and k-points, add the cycles' change, and interpolate onto denser bands."}, "notes": ["evGW₀, by VASP on top of our DFT code's G₀W₀, on the structure that r²SCAN relaxed in our DFT code, without spin–orbit coupling or phonons. The levels in G are iterated, while the orbitals and the screening stay r²SCAN's."], "structure": {"cell": {"a": 3.63, "b": 8.412, "c": 10.444}, "sites": [["Na", "2a", 0, 0.1345, 0], ["Ge", "2a", 0, 0.2053, 0.2854], ["Ge", "2a", 0, 0.502, 0.8508], ["Ge", "2b", 0.5, 0.317, 0.5853], ["P", "2a", 0, 0.2725, 0.7209], ["P", "2b", 0.5, 0.129, 0.4226], ["P", "2b", 0.5, 0.434, 0.9875]], "relaxed_in": "r²SCAN", "starting_structure": "a measured one from the Crystallography Open Database"}, "values": {"band_gap_by_evGW₀_in_eV": 2.1, "least_direct_gap_by_evGW₀_in_eV": 2.39}, "notes_on_the_results": {"notes": ["Band gap by evGW₀: 2.10 eV, indirect, from the zone-boundary point k = (0, 0, 0.5) to the zone-boundary point k = (0.5, 0, 0). The least direct gap is 2.39 eV, at the zone-boundary point k = (0, 0, 0.5). Here k is in the reciprocal axes of the conventional cell.", "Between the two edge states r²SCAN gives a gap of 1.40 eV, one step of GW from it gives 2.03 and evGW₀ gives 2.10.", "One step keeps only the share Z of the correction, 0.76 at the top and 0.78 at the bottom, and iterating the levels restores part of the rest.", "Convergence: the first step is our DFT code's, extrapolated in its k-mesh and basis, with a remainder that is fitted to higher cutoffs in small cells. What the cycles add to it is VASP's, on 6 k-points with the screening cut off at 100 eV. The numerical error is about ±0.08 eV, its largest part from the first step's extrapolations."], "on_the_method": {"caveats": ["The numerical error is about ±0.08 eV, its largest part from the first step's extrapolations."], "uncertainty_of_the_calculation": {"band gap": "0.08 eV"}}}, "run_times": {"this_calculation": ["Our DFT code, G₀W₀@r²SCAN quasiparticle energies with their ground state, 3 runs (14 atoms): from 46 s (20 k-points, 790 bands, 100 eV screening cutoff) to 3.4 min (3 k-points, 3,101 bands, 260 eV screening cutoff) on 16 vCPUs (Intel Xeon), summing to 5.4 min.", "Our DFT code, G₀W₀@r²SCAN quasiparticle energies with their ground state, 3 runs (14 atoms, 3 k-points): from 73 s (790 bands, 100 eV screening cutoff) to 5.6 min (1,601 bands, 165 eV screening cutoff) on 4 vCPUs (Intel Xeon), summing to 9.2 min.", "Our DFT code, r²SCAN single point with band energies, 2 runs (14 atoms, 32 k-points): 11 s (bands at 1 k-point) and 44 s (bands at 14 k-points) on 4 vCPUs."]}}